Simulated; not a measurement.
{"formula": "Sc4IrPd2Ag", "space_group": "R-3m", "property": "optical response and colour of a metal", "method": {"name": "r²SCAN", "program": "dft", "known_error": "In our tests on 21 metals, its reflectance near 633 nm missed the measured one by 4 percentage points in the median, but by 19 to 28 in copper, TiN and AuAl₂, and in an earlier test by 38 in VN."}, "notes": ["The spectrum is that of independent particles, without local fields or spin–orbit coupling. The free electrons' damping isn't calculated, but taken as 0.1 eV. The transitions between bands are smeared by 0.1 eV, and their lifetimes, which would smooth peaks and dips, are left out.", "A reflectance is a flat surface's at normal incidence, and the colour is that of its mirror reflection in daylight. They and ε are means over polarisations. The film is free-standing and has that mean ε, and the sunlight is AM1.5G. The sphere is far smaller than the wavelength, and a value for a range is a mean over photon energy. The dip is the lowest clear local minimum from 390 to 750 nm, and its place is only rough.", "The lowest plasmon is taken as the first energy at which ε₁ rises through zero with an ε₂ under 2, or under 5 if that zero is sharp. The strongest peak of energy loss can lie far higher. Over 8 eV ε₁ often grazes zero, so the plasmon can be many eV wide, and another zero could have counted. Its energy hasn't been tested against measurement."], "values": {"unscreened_plasma_energy_of_free_electrons_eV": 4.79, "least_unscreened_plasma_energy_over_polarisations_eV": 4.66, "polarisation_of_plasmon_and_onset": "none, as they are those of the mean ε", "lowest_plasmon_eV": 11.22, "interband_onset_eV": null, "reflectance_percent": {"450 nm": 28, "550 nm": 50, "633 nm": 51, "650 nm": 52}, "permittivity_at_633_nm": {"ε1": -3.5, "ε2": 9.7}, "dip_in_reflectance": {"wavelength_nm": 420, "reflectance_percent": 25}, "interband_ε2": {"0.5 eV": 101, "0.75 eV": 44, "1 eV": 23, "1.25 eV": 14, "1.5 eV": 11, "2 eV": 9.5, "3 eV": 5.4, "5 eV": 11}, "plasmonic_quality_−ε1/ε2_at_633_nm": 0.36, "colour_CIELAB": {"L*": 75, "a*": -6, "b*": 22, "C*": 23}, "sunlight_absorbed_by_an_opaque_piece_percent": 40, "daylight_through_a_10_nm_film_percent": 43, "width_of_hyperbolic_range_eV": 0.0, "absorption_of_a_small_sphere_in_water_um2_per_um3": {"400 to 700 nm": 27, "700 to 1350 nm": 6.9}, "mean_interband_ε2_from_800_to_2500_nm": 33}, "structure": {"cell": {"a": 4.661, "c": 22.995}, "sites": [["Sc", "6c", 0, 0, 0.1198], ["Sc", "6c", 0, 0, 0.371], ["Ir", "3a", 0, 0, 0], ["Pd", "6c", 0, 0, 0.2501], ["Ag", "3b", 0, 0, 0.5]], "relaxed_in": "r²SCAN", "starting_structure": "a calculated one from the Alexandria database"}, "ground_state": {"method": "r²SCAN", "program": "dft", "energy_above_hull_meV_per_atom": 6, "magnetic_order": "none"}, "notes_on_the_results": {"notes": ["The free electrons' plasma energy is 4.79 eV (4.9 across c and 4.7 along c). The mean ε₁ first rises through zero at 2.64 eV, but with an ε₂ of 5.6 that is too damped to count as a plasmon. The lowest zero that is sharp, or has little loss, is the plasmon at 11.22 eV.", "Up to 8 eV, the mean ε₂ of the transitions between bands has a local peak of 14 at 4.4 eV. It is already over 1 at 0.3 eV, the lowest energy that is looked at, so no onset is given. A clear window, in which it stays under 1 just above the plasmon, is looked for only where the plasmon lies under 5 eV.", "Between 0.5 and 5 eV, a small sphere of it in water absorbs with its most prominent peak at 2.52 eV, where its cross-section for each volume is 39 μm² per μm³ and ε is −1.1 + 5.6i for the polarisation that absorbs most. By 5 eV that cross-section has risen further, to 49. The sphere's plasmon needs ε₁ near −3.5 and a small ε₂.", "From 4.58 eV to 4.71 eV, ε₁ is negative for one polarisation and positive for another, and that is the widest of several such stretches. But to count as hyperbolic it has to be larger in size than ε₂ in both, and no such range is 0.05 eV wide. Within that stretch it comes nearest at 4.64 eV, where ε is 0.84 + 13i across c and −0.87 + 15i along c."]}, "run_times": {"this_property": ["r²SCAN single point with independent-particle optics (8 atoms, 500 k-points, 137 bands, k·p interpolation between the k-points): 85 s on 4 vCPUs (AMD EPYC)."]}}